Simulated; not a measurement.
{"formula": "Ba4Ir2CuZn", "space_group": "P-6m2", "property": "orbital make-up of the electronic states", "method": {"name": "r²SCAN+rVV10, with Löwdin's projections of the states", "program": "our DFT code", "known_error": "In our tests on 61 crystals, our DFT code and VASP agreed within 0.05 eV on a centre and 1 point on a share nine times in ten, but another choice of orbitals often changes a share by 10 to 60% of itself, and typically moves a centre by 0.1 eV, or by 0.3 for an early metal's d and 0.7 for a metal's p."}, "notes": ["Our DFT code projects the states on free atoms' orbitals, made orthogonal by Löwdin's method, and our own script averages over energy, so counts and shares are approximate.", "A shell's centre is the mean energy of the middle 80% of its filled states, over all its element's atoms, and its marks are the means around their 10% and 90% points. Its count includes its share of the bonds, so a formally empty shell has one too.", "In our tests against measurement (in arXiv:1505.05245 and arXiv:2007.11150), r²SCAN put the d states of Zn and Cd 1.6 to 3.2 eV too high.", "Energies are from the Fermi level, and states are counted down to −12 eV, or −17 for Ba 5p and Zn 3d. A shell may have gaps between its marks, so its centre is a mean and needn't be a level. Weight in a distant band can pull a mark far out, and the centre too.", "Densities of states are of both spins, and are converged to about 5%, except beside narrow peaks and in dips. Those at the Fermi level are averaged over about 0.1 eV, so beside a steep edge they take in its tail.", "The rest of the states lies in shells that aren't named, such as most elements' outer s, or in no orbital, as between the atoms. Most metals' empty p shells aren't projected on, so their neighbours' counts and shares take in part of that weight.", "The empty d shell of Ba is projected on for the shares, and not for the counts.", "The d shell of Ba is wide enough to take in part of the neighbours' states, so its weight at the Fermi level can be too high.", "These states are calculated without spin–orbit coupling, which would split Ba 5p and Ir 5d."], "values": {"filled_shells": {"Ba 5p": {"electrons_per_atom": 6.0, "centre_eV": -14.02, "lower_mark_eV": -14.3, "upper_mark_eV": -13.7}, "Ir 5d": {"electrons_per_atom": 8.7, "centre_eV": -2.07, "lower_mark_eV": -3.5, "upper_mark_eV": -1.0}, "Cu 3d": {"electrons_per_atom": 9.8, "centre_eV": -3.0, "lower_mark_eV": -3.7, "upper_mark_eV": -1.5}, "Zn 3d": {"electrons_per_atom": 10.0, "centre_eV": -7.37, "lower_mark_eV": -7.5, "upper_mark_eV": -7.3}}, "states_at_the_fermi_level_per_eV_per_atom": 0.72, "mean_states_per_eV_per_atom_in_ranges_from_the_fermi_level": {"−1.5 to 0 eV": 0.69, "−0.3 to 0 eV": 0.44, "0 to 0.3 eV": 0.87, "0 to 1.5 eV": 0.94}, "shares_at_the_fermi_level_percent": {"Ba 5d": 47, "Ir 5d": 18, "Cu 3d": 2, "the rest": 32}, "states_at_the_fermi_level_per_eV_per_atom_of_its_element": {"Ba 5d": 0.68, "Ir 5d": 0.52, "Cu 3d": 0.12, "Zn 3d": 0.02}}, "structure": {"cell": {"a": 4.39, "c": 16.897}, "sites": [["Ba", "2g", 0, 0, 0.3758], ["Ba", "2h", "1/3", "2/3", 0.1186], ["Ir", "1e", "2/3", "1/3", 0], ["Ir", "1f", "2/3", "1/3", 0.5], ["Cu", "1a", 0, 0, 0], ["Zn", "1d", "1/3", "2/3", 0.5]], "relaxed_in": "r²SCAN+rVV10", "starting_structure": "a calculated one from the Open Quantum Materials Database"}, "ground_state": {"method": "r²SCAN+rVV10", "program": "our DFT code", "energy_above_hull_meV_per_atom": 16, "magnetic_order": "none"}, "notes_on_the_results": {"notes": ["Within 1.5 eV of the Fermi level the density of states, per eV and atom and averaged over about 0.1 eV, is highest (1.40) at +0.70 eV. Within 1.5 eV of the Fermi level it is lowest (0.32) at −0.55 eV."]}, "run_times": {"this_property": ["Our DFT code, r²SCAN+rVV10 single point with density of states, 2 runs (8 atoms, 243 k-points, 1,156-point k-mesh for the density of states): 37 to 42 s each on 16 vCPUs (AMD EPYC).", "Of these, the runs added for the analysis of the shells (methods run: r²SCAN+rVV10) used 11 vCPU-minutes.", "Of these, the runs added for the analysis of the Fermi level (methods run: r²SCAN+rVV10) used 9.9 vCPU-minutes.", "A calculation may also rest on runs that weren't added for it."]}}